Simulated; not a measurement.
{"defect": "a vacancy of Ga", "place": "4.1 Å into the GaN from interface 2, the N face, (000-1), of GaN under Al₂SiO₅", "stack": "Al₂SiO₅ on GaN(0001)", "series": ["the Ga vacancy in a stack of Al₂SiO₅ on GaN(0001), by its depth at interface 2, the N face, (000-1), of GaN under Al₂SiO₅"], "model": "The clean cell has 275 atoms and is 11.5 × 11.5 Å in the plane. It repeats 13 Å of GaN and 11 Å of amorphous Al₂SiO₅, with no vacuum. The cell is a periodic stack of 13 Å of GaN(0001), at its own r²SCAN lattice in the plane, and 11 Å of amorphous Al₂SiO₅, of about 2.8 g/cm³. The channel's two faces have 14 Ga–O, 7 N–Al, 5 N–Si, 3 N–H and 1 Ga–H bonds. The film has just enough oxygen to close every shell. The learned potentials NEP89 and PET-MAD melted the film and cooled it over about 110 ps, with restraints that kept the faces' chosen bonds, the layers and a small dipole, and kept it from crystallising. It was chosen from several such quenches for a clean gap and a weak field in the channel, in r²SCAN. r²SCAN made and undid 12 defects in it, to let it settle, and relaxed its atoms and its period. A real interface has many local structures, and this is only one model.", "method": "Plane-wave PAW DFT in our DFT code, with waves that fade out about a cutoff of 510 eV and end at 561, the one k-point (¼, ¼, ¼) and 0.01 eV of Gaussian smearing. The meta-GGA r²SCAN and the screened hybrid HSE06 each relaxed all the atoms, at a fixed lattice. The learned potential PET-MAD, which knows no charge, relaxed 86 starts near this site and proposed 32 forms. Rough neutral single points, and then the relaxed states' orbitals, suggested which charges could be stable with the Fermi level between about -0.2 and 3.5 eV on HSE06's scale below. No charge past ±4 was tried, nor past ±2 in a cell that differs from the clean one only by an O atom or an added H. r²SCAN relaxed the likeliest forms, and some that were built by rule, with the charge +4, +3, +2, +1, 0, −1, −2 or −3. In each charge that it held, it also relaxed any new form among the lowest two that another learned potential found from those forms and 32 or more distortions. That search had two rounds, whose starts and forms are counted together, repeats included. The second had more and other distortions, and handed up to twice as many forms to r²SCAN. In the end, in the model of the images, one Gaussian and its dipole were replaced, unless that gave a lower energy, by three Gaussian charges of either sign, at the defect's centre and 4 Å above and below it, which add up to its own and are fitted to the far atoms' potential. The forms were then ranked again. HSE06 relaxed the lowest of them and further starts, with the charge +4, +3, +2, +1, 0, −1, −2 or −3. Each charge's lowest state was then solved again, in every functional, with a free spin and a search for lower electronic states. A charge counts only if it stays at the defect. Its periodic images are removed by this study's own solution of Komsa and Pasquarello's model, with a Gaussian charge and a fitted dipole between layers of calculated permittivity, lined up at the far atoms. As a check, HSE06 relaxed each state again in a cell of twice the area, without that search. A layer's band edges are calculated apart, in the same functional on a k-mesh, and lined up by the potential at its inner atoms. They are the bulk material's, and lack a thin layer's confinement, though a monolayer's are those of the lone sheet. A crystal's have r²SCAN's shift from spin–orbit coupling, which nothing else has, and a glass's lie in the tails of its bands. No energy has vibrations or temperature.", "known_errors": "Against 10 measured levels of dangling bonds at Si and SiC under SiO₂, HSE06 was 0.58 eV off on average (28% of the gap). That failed our check, as it did no better between like cases than predicting no change. On Si its +1/0 levels were on average 0.31 eV too low (28%), and its 0/−1 levels 0.13 eV too high (12%). On SiC those of a C adatom over a second-layer C, which may not be the measured centre, were 2.01 eV too high (62%). On the hollow site, which was tried afterwards, its +1/0 level was 0.43 eV too low (13%), and its 0/−1 level 0.92 eV too high (28%). Against 46 measured levels of main-group defects in bulk crystals, placed in the middle of such stacks' channels, HSE06 gave a value for 43, and was 0.13 eV off on average (7% of the gap). That missed our marks, but beat predicting no change between like cases. Against 24 measured levels of transition metals placed likewise, HSE06 was 0.18 eV off on average (13% of the gap). That passed our check. Against 9 measured levels in insulators, which are less surely assigned, HSE06 gave a value for 7, and was 0.54 eV off on average (8% of the insulator's calculated gap), mostly too low. That missed our marks, but beat predicting no change between like cases. Against 36 measured valence offsets at insulators, HSE06 was 0.73 eV off on average (36% of their size), mostly too low. That missed our marks, but beat predicting no change between like cases. HSE06's isotropic hyperfine couplings were a median of 22% from 9 measured ones. That missed our marks, but beat predicting no change between like cases. A 4×4 k-mesh moved r²SCAN's formation energies of seven defects by up to 0.03 eV (about 1%) in a stack on Si that is 12 Å wide, and a Si vacancy's by 0.18 eV (about 5%) in one of 11 Å. The search for forms had one round unless the method says two, and it can miss a lower one, above all in a glass. After one round, a harder search put some charge over 0.1 eV lower in r²SCAN in 18 of 70 random defects, by 0.55 eV on average (19% of those formation energies) and up to 1.3. After two, a third round did so in 8 of 50 others, by 0.47 eV on average (23% of those formation energies) and up to 1.0. A state with fewer than two unpaired electrons had our DFT code's light search for lower electronic states, and its standard one lowered none of 180 such states. In 139 defects, VASP's r²SCAN levels on the same structures differed by 0.02 eV on average (0.8% of the first layer's HSE06 gap).", "notes": ["In HSE06's charge +4, +3 and +2 a neighbouring N has moved into the vacant site and left its own, which makes another defect. So a level between such a charge and another joins two different defects.", "In charge +3 the atoms ended in different forms in HSE06 and r²SCAN, so part of their difference is one of structure.", "A cell of twice the area moves HSE06's energy of charge +4 by -0.24 eV, so the values aren't converged to better than that."], "conventions": "Edges, levels and orbitals count from each functional's own valence edge of GaN, where that layer comes nearest to the defect. A formation energy has the Fermi level there, and exchanges atoms with α-Ga. A solid element has its r²SCAN structure, a dense k-mesh, and no spin unless it's Cr, Mn, Fe, Co or Ni. A hybrid's energy for a metal is a doubtful zero, as the program often warned there of an unstable state, and its search lowered Co and Ni by 0.1 to 0.3 eV an atom. Atoms keep their numbers in the clean stack. The near atoms' places count from the defect's centre, with z across the layers. Each is at its periodic image nearest that, so a bond may cross the cell's edge. An IAO charge is an atom's charge in our DFT code's intrinsic atomic orbitals. A distortion includes any shift of whole layers against each other, which so small a cell can exaggerate.", "the_site_in_the_clean_stack_in_HSE06": {"atoms": [{"atom": "Ga53", "bonds_angstrom": ["N 1.943", "N 1.943", "N 1.948", "N 1.959"], "bond_angles_degrees": [107.5, 108.6, 109.1, 110.3, 110.5, 110.8], "iao_charge": 0.86}], "distances_between_its_neighbours_angstrom": [3.15, 3.17, 3.18, 3.19, 3.2, 3.2]}, "band_edges_eV": {"HSE06": {"GaN": {"valence": 0.0, "conduction": 3.21}, "amorphous Al₂SiO₅": {"valence": -0.95, "conduction": 4.77}}, "HISS": {"GaN": {"valence": 0.0, "conduction": 4.06}, "amorphous Al₂SiO₅": {"valence": -1.18, "conduction": 5.58}}, "TASK": {"GaN": {"valence": 0.0, "conduction": 3.11}, "amorphous Al₂SiO₅": {"valence": -0.77, "conduction": 5.75}}, "r²SCAN": {"GaN": {"valence": 0.0, "conduction": 2.36}, "amorphous Al₂SiO₅": {"valence": -0.69, "conduction": 3.92}}, "G₀W₀ from HSE06, in the bulk crystal, on HSE06's scale, with no like correction to the defect's levels": {"known_error": "G₀W₀'s edges aren't shown to be better than the hybrids'. It has no vertex terms or vibrations, its gap of Si is 1.41 eV, or 26% over the 1.12 measured at room temperature, and a start from r²SCAN made seven crystals' gaps 6 to 15% narrower.", "GaN": {"valence": -0.8, "conduction": 3.11}}}, "lowest held charges as the Fermi level rises through the gap of GaN": {"HSE06": ["+4", "+3", "+2", "0", "−1", "−2", "−3"], "HISS": ["+4", "+3", "+2", "+1 (with carriers in a trap beside the site)", "0", "−1", "−2", "−3"], "TASK": ["+3", "+1 (with carriers in a trap beside the site)", "0", "−1", "−2", "−3"], "r²SCAN": ["+3", "+1 (with carriers in a trap beside the site)", "0", "−1", "−2", "−3"]}, "U = E(q+1) + E(q−1) − 2E(q), in eV, by q": {"+3": {"HSE06": 0.88, "HISS": 0.47, "TASK": 0.49, "r²SCAN": 0.67}, "−1": {"HSE06": 0.43, "HISS": 0.43, "TASK": 0.43, "r²SCAN": 0.43}, "−2": {"HSE06": 0.46, "HISS": 0.45, "TASK": 0.49, "r²SCAN": 0.46}}, "to_add_to_HSE06's_formation_energies_eV": {"with Ga from GaN that is in equilibrium with the element N": -1.12}, "agreement_of_the_functionals": {"formation_energies_of_one_sign": "8 of 8"}, "run_times": ["r²SCAN relaxation in our DFT code, 67 runs (274 to 275 atoms): 88 to 2,717 s each on 16 vCPUs (AMD EPYC, AMD EPYC 9755, Intel Xeon, Intel Xeon 6975P-C, Intel Xeon Platinum 8124M, Intel Xeon Platinum 8259CL).", "search of the defect's forms with the learned potential PET-MAD, 2 runs (274 atoms): 411 to 508 s each on 16 vCPUs (AMD EPYC).", "r²SCAN single point with a search for lower states in our DFT code, 9 runs (274 to 275 atoms): 134 to 785 s each on 16 vCPUs (AMD EPYC, Intel Xeon, Intel Xeon 6975P-C).", "r²SCAN rough single points on the proposed forms in our DFT code, 4 runs (274 atoms): 155 to 193 s each on 16 vCPUs (AMD EPYC, Intel Xeon).", "relaxations with a learned potential, and not DFT, 16 runs (274 atoms): 7 to 22 s each on one shared H100.", "r²SCAN relaxation in our DFT code, 2 runs (274 to 275 atoms): 13 to 20 s each on one H100.", "r²SCAN single point with a search for lower states in our DFT code (274 atoms): 16 s on one H100.", "HSE06 relaxation in our DFT code (275 atoms): 426 s on 16 vCPUs (AMD EPYC).", "HSE06 single point with a search for lower states in our DFT code (275 atoms): 43 s on one H200.", "HSE06 relaxation in our DFT code, 21 runs (274 to 549 atoms): 16 to 139 s each on one H100.", "HSE06 single point with a search for lower states in our DFT code, 23 runs (274 atoms): 39 to 212 s each on one H100.", "HISS single point with a search for lower states in our DFT code, 9 runs (274 to 275 atoms): 54 to 157 s each on one H100.", "TASK single point with a search for lower states in our DFT code, 8 runs (274 atoms): 13 to 34 s each on one H100.", "TASK single point with a search for lower states in our DFT code (275 atoms): 131 s on 16 vCPUs (AMD EPYC).", "HSE06 relaxation in our DFT code (550 atoms): 34 s on one H200."]}